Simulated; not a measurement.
{"formula": "Ca6CoN5", "space_group": "P6_3/mcm", "property": "infrared spectrum", "method": {"name": "r²SCAN, from the harmonic vibrations at Γ and the Born charges, with those charges from Berry phases, and with the electronic permittivity in HSE06", "program": "dft", "known_error": "In our tests of r²SCAN on 200 measured infrared and Raman lines of 41 crystals, half of the frequencies were within 1.6% and nine in ten within 7%, soft ones worst, but no intensity was compared with a measurement; none of those tests was on a magnet."}, "notes": ["In our tests HSE06's electronic permittivity was 5% below the measured one in MnO, and 7 to 25% below PBEsol+U's in four oxides.", "Only a few kinds of bond are examined in naming a mode's motion, so it may also stretch others.", "The magnetic order has less symmetry than the atoms, and the modes are averaged over its domains, so any splitting that it causes is left out.", "The lines are at their harmonic, transverse frequencies. Stability away from Γ wasn't calculated. Intensities are areas, averaged over directions and for a mole of the formula as it's written. A relative one has the largest as 100, and is null where symmetry forbids the line. Brackets give the direction of the field that is absorbed. Only the main shares of the kinetic energy are given.", "The remaining notes are on the crystal's structure and ground state.", "r²SCAN can choose the wrong magnetic order, or give one to a crystal that really has none."], "caution": "The crystal's structure or ground state is in some doubt; see the notes after the results.", "structure": {"cell": {"a": 6.234, "c": 12.082}, "sites": [["Ca", "12k", 0.4003, 0, 0.1221], ["Co", "2a", 0, 0, 0.25], ["N", "4d", "1/3", "2/3", 0], ["N", "6g", 0.7085, 0, 0.25]], "relaxed_in": "r²SCAN", "starting_structure": "a guess, made by putting other elements into another crystal's structure, and relaxing or resizing it with learned potentials"}, "values": {"infrared_active_lines": 10, "strongest_line_cm-1": 656, "its_intensity_km_per_mol": 2548, "total_intensity_km_per_mol": 10065, "highest_polar_longitudinal_frequency_cm-1": 714, "lines": [{"frequency_cm-1": 64, "symmetry": "E2u", "relative_intensity": null, "raman_active": false, "kinetic_energy": "Ca 86%"}, {"frequency_cm-1": 94, "symmetry": "E2g", "relative_intensity": null, "raman_active": true, "kinetic_energy": "Ca 53%, Co 29%, N 18%"}, {"frequency_cm-1": 117, "symmetry": "A2u (∥ c)", "relative_intensity": 0, "raman_active": false, "kinetic_energy": "Ca 64%, Co 34%"}, {"frequency_cm-1": 118, "symmetry": "E1g", "relative_intensity": null, "raman_active": true, "kinetic_energy": "Ca 89%"}, {"frequency_cm-1": 134, "symmetry": "B2g", "relative_intensity": null, "raman_active": false, "kinetic_energy": "Co 67%, Ca 33%"}, {"frequency_cm-1": 143, "symmetry": "E2u", "relative_intensity": null, "raman_active": false, "kinetic_energy": "Ca 95%"}, {"frequency_cm-1": 164, "symmetry": "B2g", "relative_intensity": null, "raman_active": false, "kinetic_energy": "Ca 75%, Co 15%"}, {"frequency_cm-1": 177, "symmetry": "E1u (⊥ c)", "relative_intensity": 24, "raman_active": false, "kinetic_energy": "Ca 40%, Co 40%, N 20%", "motion": "shifts CoN₃ groups"}, {"frequency_cm-1": 178, "symmetry": "B1u", "relative_intensity": null, "raman_active": false, "kinetic_energy": "Ca 100%"}, {"frequency_cm-1": 184, "symmetry": "E1g", "relative_intensity": null, "raman_active": true, "kinetic_energy": "Ca 95%"}, {"frequency_cm-1": 188, "symmetry": "E2g", "relative_intensity": null, "raman_active": true, "kinetic_energy": "Ca 68%, Co 22%"}, {"frequency_cm-1": 192, "symmetry": "A1g", "relative_intensity": null, "raman_active": true, "kinetic_energy": "Ca 100%"}, {"frequency_cm-1": 203, "symmetry": "A2u (∥ c)", "relative_intensity": 15, "raman_active": false, "kinetic_energy": "Ca 51%, Co 46%"}, {"frequency_cm-1": 214, "symmetry": "B1u", "relative_intensity": null, "raman_active": false, "kinetic_energy": "Ca 85%, N 15%"}, {"frequency_cm-1": 219, "symmetry": "A2g", "relative_intensity": null, "raman_active": false, "kinetic_energy": "N 64%, Ca 36%", "motion": "turns CoN₃ groups"}, {"frequency_cm-1": 219, "symmetry": "E1u (⊥ c)", "relative_intensity": 7, "raman_active": false, "kinetic_energy": "Ca 89%"}, {"frequency_cm-1": 234, "symmetry": "B2u", "relative_intensity": null, "raman_active": false, "kinetic_energy": "N 77%, Ca 23%", "motion": "turns CoN₃ groups"}, {"frequency_cm-1": 237, "symmetry": "E1g", "relative_intensity": null, "raman_active": true, "kinetic_energy": "Ca 65%, N 35%"}, {"frequency_cm-1": 238, "symmetry": "E2g", "relative_intensity": null, "raman_active": true, "kinetic_energy": "Ca 85%"}, {"frequency_cm-1": 244, "symmetry": "E2u", "relative_intensity": null, "raman_active": false, "kinetic_energy": "Ca 93%"}, {"frequency_cm-1": 261, "symmetry": "B1g", "relative_intensity": null, "raman_active": false, "kinetic_energy": "Ca 95%"}, {"frequency_cm-1": 261, "symmetry": "E2u", "relative_intensity": null, "raman_active": false, "kinetic_energy": "N 84%, Ca 16%", "motion": "turns CoN₃ groups"}, {"frequency_cm-1": 267, "symmetry": "E1u (⊥ c)", "relative_intensity": 25, "raman_active": false, "kinetic_energy": "Ca 80%, N 17%"}, {"frequency_cm-1": 270, "symmetry": "E2g", "relative_intensity": null, "raman_active": true, "kinetic_energy": "Ca 62%, N 37%"}, {"frequency_cm-1": 271, "symmetry": "B2g", "relative_intensity": null, "raman_active": false, "kinetic_energy": "Ca 63%, N 19%, Co 18%"}, {"frequency_cm-1": 271, "symmetry": "E1g", "relative_intensity": null, "raman_active": true, "kinetic_energy": "Ca 51%, N 49%"}, {"frequency_cm-1": 287, "symmetry": "A2u (∥ c)", "relative_intensity": 66, "raman_active": false, "kinetic_energy": "N 78%, Ca 18%", "motion": "bends CoN₃ groups"}, {"frequency_cm-1": 300, "symmetry": "A1u", "relative_intensity": null, "raman_active": false, "kinetic_energy": "Ca 100%"}, {"frequency_cm-1": 308, "symmetry": "A2g", "relative_intensity": null, "raman_active": false, "kinetic_energy": "Ca 59%, N 41%"}, {"frequency_cm-1": 318, "symmetry": "E1u (⊥ c)", "relative_intensity": 52, "raman_active": false, "kinetic_energy": "N 70%, Co 17%", "motion": "bends CoN₃ groups"}, {"frequency_cm-1": 320, "symmetry": "E2g", "relative_intensity": null, "raman_active": true, "kinetic_energy": "N 53%, Ca 29%, Co 18%", "motion": "bends CoN₃ groups"}, {"frequency_cm-1": 335, "symmetry": "B2u", "relative_intensity": null, "raman_active": false, "kinetic_energy": "Ca 77%, N 23%"}, {"frequency_cm-1": 339, "symmetry": "A1g", "relative_intensity": null, "raman_active": true, "kinetic_energy": "Ca 100%"}, {"frequency_cm-1": 361, "symmetry": "E2u", "relative_intensity": null, "raman_active": false, "kinetic_energy": "N 90%"}, {"frequency_cm-1": 365, "symmetry": "B1g", "relative_intensity": null, "raman_active": false, "kinetic_energy": "N 95%"}, {"frequency_cm-1": 366, "symmetry": "A2g", "relative_intensity": null, "raman_active": false, "kinetic_energy": "N 95%"}, {"frequency_cm-1": 371, "symmetry": "E1u (⊥ c)", "relative_intensity": 76, "raman_active": false, "kinetic_energy": "N 84%"}, {"frequency_cm-1": 401, "symmetry": "B2g", "relative_intensity": null, "raman_active": false, "kinetic_energy": "N 70%, Ca 30%"}, {"frequency_cm-1": 431, "symmetry": "E1g", "relative_intensity": null, "raman_active": true, "kinetic_energy": "N 100%"}, {"frequency_cm-1": 436, "symmetry": "E2g", "relative_intensity": null, "raman_active": true, "kinetic_energy": "N 94%"}, {"frequency_cm-1": 478, "symmetry": "A2u (∥ c)", "relative_intensity": 30, "raman_active": false, "kinetic_energy": "N 97%"}, {"frequency_cm-1": 550, "symmetry": "B1u", "relative_intensity": null, "raman_active": false, "kinetic_energy": "N 85%, Ca 15%"}, {"frequency_cm-1": 656, "symmetry": "E1u (⊥ c)", "relative_intensity": 100, "raman_active": false, "kinetic_energy": "N 80%, Co 20%", "motion": "stretches Co–N antisymmetrically"}, {"frequency_cm-1": 658, "symmetry": "E2g", "relative_intensity": null, "raman_active": true, "kinetic_energy": "N 80%, Co 20%", "motion": "stretches Co–N antisymmetrically"}, {"frequency_cm-1": 700, "symmetry": "B1u", "relative_intensity": null, "raman_active": false, "kinetic_energy": "N 100%", "motion": "stretches Co–N symmetrically"}, {"frequency_cm-1": 701, "symmetry": "A1g", "relative_intensity": null, "raman_active": true, "kinetic_energy": "N 100%", "motion": "stretches Co–N symmetrically"}]}, "ground_state": {"method": "r²SCAN", "program": "dft", "energy_above_hull_meV_per_atom": 0, "magnetic_order": "antiferromagnetic"}, "notes_on_the_results": {"notes": ["By symmetry, the optical modes are 3A1g + 5E1g + 7E2g, seen in Raman spectra alone; 4A2u + 6E1u, seen in infrared spectra alone; and A1u + 3A2g + 2B1g + 4B1u + 4B2g + 2B2u + 5E2u, seen in neither.", "The Born charges, as means over directions and each element's atoms, are 2.14 for Ca, 0.49 for Co and −2.67 for N. A line's dipole needn't follow from the mean Born charges, since their principal values run from −1.43 to 1.45 for Co and from −3.62 to −1.83 for N.", "The remaining notes are on the crystal's structure and ground state.", "Without a U, the gap in r²SCAN of a compound with moments on an open d shell can be several times too narrow."]}, "run_times": {"this_property": ["r²SCAN finite-difference Γ-point phonons with their ground state (48 atoms, 45 k-points, spin-polarised): 27 min on 16 vCPUs (Intel Xeon).", "r²SCAN single point with Berry-phase polarisation, 24 runs (48 atoms, 72 k-points, spin-polarised): 71 s to 5.9 min each on 16 vCPUs, summing to 82 min.", "HSE06 single point (48 atoms, 12 k-points, spin-polarised): 3.0 min on 16 vCPUs (Intel Xeon).", "HSE06 DFPT permittivity and Born charges with their ground state (48 atoms, 12 k-points, further k-points of its own for the field's response, spin-polarised): 54 min on 32 vCPUs (Intel Xeon).", "Together these used 58 vCPU-hours."]}}